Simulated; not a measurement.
{"step": "CHC* → CH* + C*", "face": "RuAl(110)", "about": "Part of a network of reactions for the thermal atomic layer deposition of RuAl on itself. The slab was cut from the crystal at rev-vdW-DF2's lattice (a = 2.993 Å), and is 6.3 Å thick, with its lowest 50% of atoms held and Al and Ru outermost. In rev-vdW-DF2 its surface energy is 42% above that of the lowest face that was tried, (100), at chemical potentials midway between those of the film's equilibria with its two neighbouring solids. In rev-vdW-DF2's tests of this slab with Cl, CO and an adatom, a finer k-mesh than the energies' moved an energy of adsorption by up to 0.007 eV (0.4%), a wider cell (where the site was the same) by 0.01 eV (0.6%), and more held layers by 0.05 eV (2.7%), where the percentages are of those energies' mean size. The clean slab has no moment in rev-vdW-DF2, but r²SCAN+rVV10 has a magnetic state that is 1 meV an atom lower, which isn't used.", "method": "Plane-wave PAW DFT in our DFT code. rev-vdW-DF2 made the structures and vibrations, from starts that learned potentials proposed, and r²SCAN+rVV10, optB88-vdW and RPBE are single points on those structures. optB88-vdW is close kin to rev-vdW-DF2, so their agreement shows little, and RPBE has no dispersion, so it binds large fragments too weakly. A star marks what is adsorbed. Each fragment is alone in its cell on a clean face, where a film that grows is crowded and rough. Energies are electronic, with no zero-point energy unless they say so. The slab is Al32Ru32, with its lowest 32 atoms held, in a cell of 1.01 nm² by 22.5 Å, with a dipole correction. Its k-mesh is 2×2 shifted for structures and 3×3 for energies, which are extrapolated from a Gaussian smearing of 0.2 eV. Each energy had a search for lower electronic states. rev-vdW-DF2's also tested for a magnet, and the other methods have spin only where it found one. Wavenumbers are with the slab held still, so by the reduced mass the stretch of a bond to one of its atoms is too low, by up to about half where that atom is much the lighter. Reactants and products are each at their lowest found, and apart, from runs that aren't among those timed here. Atoms count as bonded within 1.22 times the sum of their covalent radii plus 0.1 Å, and hollows of different stacking aren't told apart.", "search": "The learned potential PET-MAD began 18 scans and 40 guesses with the bonds half made, and refined the lowest, which it also tried at 24 other places. Another learned potential climbed from 32 copies of the lowest tops. DFT tried 2 of the lowest paths, and a lower one may exist. Moves between sites and conformers are taken to be faster than the step. One calculator jumped between all these structures, which is the likely cause of any warning on its trajectory's energy.", "known_errors": ["Against 15 barriers of small molecules on Ru, Rh, Ir and NiAl, derived from measurements (three are those of functionals that match molecular beams, one of them RPBE), the mean absolute error was 0.41 eV (46% of the mean size) in rev-vdW-DF2, 0.50 (55%) in r²SCAN+rVV10, 0.35 (39%) in optB88-vdW and 0.16 (18%) in RPBE. On average rev-vdW-DF2 put the 7 from the gas 0.56 eV (77%) too low, the 5 splittings on the surface 0.29 eV (31%) too low and the 3 recombinations 0.28 eV (22%) too high. In rev-vdW-DF2, 29 differences between them of over 0.2 eV (0.87 on average) were 58% off, and 86% had the right sign. So rev-vdW-DF2 missed our pass mark (0.2 eV and 25%, with differences under 50% off and 85% right in sign). RPBE met it. Trends between faces are barely tested. No measured case had a halogen, a precursor or a large ligand, or was on Mo or a silicide.", "A random 162 steps were searched again on PET-MAD alone, about three times as hard and from another seed. In rev-vdW-DF2 its top was over 0.1 eV lower (about 14% of a typical barrier) in 24, and that much higher in 11. Only 10 of the lower ones were converged saddles that lead to the products, and those were at most 0.5 eV lower.", "As a test of the program alone, VASP made r²SCAN+rVV10 single points on the same structures for 1099 steps of smaller fragments without spin. Its barriers differed from our DFT code's by a mean 0.004 eV (0.6% of their mean size), and by at most 0.03."], "outcome": "The top is a saddle that was converged on DFT's forces, with a negative curvature along its mode. DFT relaxations from its two sides gave the structures before and after it. Those could stop at 0.05 eV/Å, so either may be a shelf and no true minimum.", "top_above_the_reactants_eV": {"rev-vdW-DF2": 1.18, "r²SCAN+rVV10": 1.16, "optB88-vdW": 1.2, "RPBE": 1.17, "range": "0.04 eV, 3% of their mean size (0.04 eV without RPBE)"}, "reaction_energy_eV": {"rev-vdW-DF2": -0.41, "r²SCAN+rVV10": -0.56, "optB88-vdW": -0.34, "RPBE": -0.44, "range": "0.22 eV, 50% of their mean size (0.22 eV without RPBE)", "signs": "agree"}, "rates": {"about": "By transition-state theory, at kT/h over the highest in free energy of the top and the two sides, with no tunnelling, diffusion or count of equivalent paths. Where two fragments meet, a constant is per site, and is to be multiplied by both coverages. The adsorbate's atoms vibrate harmonically on a rigid slab, with imaginary modes and those under 50 cm⁻¹ raised to that, which understates the entropy of what is loosely bound.", "°C": [200, 300, 400], "forward": {"rev-vdW-DF2_zero_point_change_to_the_top_eV": -0.06, "rev-vdW-DF2_prefactor_over_the_top_at_300_°C_per_s": "7.2e+12", "log10_rate_constant_per_s": {"rev-vdW-DF2": [1.0, 3.1, 4.6], "r²SCAN+rVV10": [1.1, 3.2, 4.7], "optB88-vdW": [0.7, 2.8, 4.4], "RPBE": [1.0, 3.1, 4.6], "range": [0.4, 0.4, 0.3], "range_without_RPBE": [0.4, 0.4, 0.3]}}, "backward": {"rev-vdW-DF2_zero_point_change_to_the_top_eV": 0.01, "rev-vdW-DF2_prefactor_over_the_top_at_300_°C_per_s": "1.6e+12", "log10_rate_constant_per_s": {"rev-vdW-DF2": [-4.7, -1.8, 0.3], "r²SCAN+rVV10": [-6.2, -3.0, -0.7], "optB88-vdW": [-4.3, -1.4, 0.6], "RPBE": [-5.0, -2.0, 0.1], "range": [1.9, 1.6, 1.3], "range_without_RPBE": [1.9, 1.6, 1.3]}}}, "in_rev-vdW-DF2": {"apart": {"CHC*": "C to 1 Al and 2 Ru (×2)", "CH*": "C to 2 Al and 2 Ru", "C*": "C to 2 Al and 2 Ru"}, "along_the_path": {"before": {"eV_against_the_top_on_the_structures_mesh": -0.89, "parting_C1–C2_Å": 1.34, "bonded": "C to 1 Al and 2 Ru; C to 1 Al and 1 Ru"}, "top": {"eV_against_the_top_on_the_structures_mesh": 0.0, "parting_C1–C2_Å": 2.04, "bonded": "C to 1 Al and 2 Ru; C to 2 Al and 2 Ru"}, "after": {"eV_against_the_top_on_the_structures_mesh": -0.71, "parting_C1–C2_Å": 3.01, "bonded": "C to 1 Al and 2 Ru; C to 2 Al and 2 Ru"}}, "at_the_top": {"bonds_to_the_slab_Å": {"C1–Ru(s)": [1.88, 1.9], "C1–Al(s)": [2.11], "C2–Al(s)": [2.05, 2.06], "C2–Ru(s)": [2.22, 2.29]}, "own_bonds_Å": {"C2–H3": 1.1}, "bader_charge_e": -1.79, "bader_charges_e": {"C1": -0.73, "C2": -1.14, "H3": 0.08}, "work_function_eV": {"clean": 4.91, "with_it": 4.96}, "d_band_centre_of_the_bonded_atoms_when_clean_eV": -0.83, "largest_move_of_a_slab_atom_Å": 0.32, "wavenumbers_cm-1": "356i 323 439 475 537 600 729 886 3016", "structure_Å": "C1 0.00 0.00 1.13; C2 -0.46 1.99 1.12; H3 -0.44 2.07 2.21; Al(s) -1.59 0.73 -0.04; Ru(s) -0.41 -1.53 0.09; Ru(s) 1.24 0.90 0.04; Al(s) 0.58 3.39 0.04; Ru(s) -2.01 3.17 0.07"}}, "run_times": ["a search for a fragment's poses with the learned potential PET-MAD (67 atoms): 120 s on 16 vCPUs (Intel Xeon).", "a search for a step's saddles with the learned potential PET-MAD (67 atoms): 222 s on 16 vCPUs (Intel Xeon).", "rev-vdW-DF2 search for a saddle and its ends in our DFT code, with the learned potential PET-MAD choosing the steps (67 atoms): 734 s on 16 vCPUs (Intel Xeon).", "rev-vdW-DF2 relaxation of a slab in our DFT code (64 atoms): 22 s on 16 vCPUs (AMD EPYC).", "rev-vdW-DF2 single point on a slab in our DFT code, with a search for lower electronic states, 3 runs (64 to 67 atoms): 40 to 566 s each on 16 vCPUs (Intel Xeon).", "r²SCAN+rVV10 single point on a slab in our DFT code, with a search for lower electronic states, 2 runs (64 to 67 atoms): 60 to 131 s each on 16 vCPUs (AMD EPYC).", "optB88-vdW single point on a slab in our DFT code, with a search for lower electronic states, 2 runs (64 to 67 atoms): 47 to 61 s each on 16 vCPUs (AMD EPYC, Intel Xeon).", "RPBE single point on a slab in our DFT code, with a search for lower electronic states, 2 runs (64 to 67 atoms): 22 to 38 s each on 16 vCPUs (Intel Xeon).", "searches for saddles and their ends with a learned potential, and not DFT (67 atoms): 7 s on one shared H100.", "rev-vdW-DF2 force constants of an adsorbate by finite differences in our DFT code (67 atoms): 203 s on 16 vCPUs (AMD EPYC)."]}